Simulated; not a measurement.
{"formula": "YbMn2O5", "space_group": "Pbam", "property": "band gap", "method": {"name": "HSE06, without phonons or spin–orbit coupling", "program": "dft", "known_error": "In our tests on 44 magnetic insulators of 3d metals, HSE06 missed the measured gap, mostly an edge of absorption, by 0.7 eV on average, and was usually too wide."}, "notes": ["HSE06 can hold up moments and open a false gap in a compound that is really a metal, as many with one d electron or a mixed valence are.", "Excitations within a partly filled d shell can absorb light far below this gap.", "HSE06 with spin–orbit coupling isn't set up here for magnets.", "Spin–orbit coupling, which is left out, splits a partly filled f shell, and may change this gap markedly.", "Coordinates of k are in the reciprocal axes of the conventional cell.", "The remaining notes are on the crystal's structure and ground state.", "r²SCAN binds trivalent Yb too weakly, by about 0.6 eV for each Yb atom beyond its usual error, and divalent YbCl₂ by 0.4, in our tests against measurement. It also puts Yb's filled 4f levels too high, which narrows the gap of a compound of divalent Yb or closes it.", "The ground state's band edges weren't searched for again with spin–orbit coupling, so its gap with that may be too wide. The ground state's two gaps alone don't show whether spin–orbit coupling has inverted the bands.", "r²SCAN+U can choose the wrong magnetic order, or give one to a crystal that really has none."], "caution": "The crystal's structure or ground state is in some doubt; see the notes after the results.", "values": {"band_gap_eV": 2.81, "gap_type": "indirect", "valence_top_at": "Γ", "conduction_bottom_at": "zone-boundary point k = (0.5, 0.5, 0.5)", "least_direct_gap_eV": 3.05, "least_direct_gap_at": "zone-boundary point k = (0.5, 0.5, 0.5)", "band_gap_with_spin_orbit_eV": null, "sizes_of_the_largest_moments_within_atomic_spheres_μB": {"Mn": 3.26, "Yb": 0.99}}, "structure": {"cell": {"a": 7.184, "b": 8.438, "c": 5.66}, "sites": [["Yb", "4g", 0.1333, 0.3293, 0], ["Mn", "4e", 0, 0, 0.2535], ["Mn", "4h", 0.0879, 0.6515, 0.5], ["O", "4f", 0, 0.5, 0.2686], ["O", "4g", 0.1634, 0.0572, 0], ["O", "4h", 0.1502, 0.0702, 0.5], ["O", "8i", 0.1083, 0.794, 0.2407]], "relaxed_in": "r²SCAN+U (U = 1.7 eV on Mn)", "starting_structure": "a measured one from the Crystallography Open Database"}, "ground_state": {"method": "r²SCAN+U", "program": "dft", "energy_above_hull_meV_per_atom": 0, "band_gap_eV": 0.0, "band_gap_with_spin_orbit_eV": 0.06, "magnetic_order": "antiferromagnetic", "kind_of_order_is_decided_in_this_method": false}, "notes_on_the_results": {"notes": ["The structure was relaxed as a metal's, since r²SCAN+U leaves it no gap.", "The remaining notes are on the crystal's structure and ground state.", "The magnetic order is undecided, since the lowest states are too close to rank with confidence.", "The ground state's Fermi level lies about 0.2 eV below a gap of about 1.5 eV, with 4 holes between them for every 32 atoms.", "The crystal comes out as a metal with its U, which suits insulators: a U favours moments, and an order of charges or orbitals that would open a gap can be missed."]}, "run_times": {"this_property": ["HSE06 single point with band energies (32 atoms, 54 k-points, bands at 7 k-points, spin-polarised): 63 min on 32 vCPUs (AMD EPYC)."]}}